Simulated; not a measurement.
{"formula": "RbMgScSe3", "space_group": "P2_1/m", "property": "electric field gradients and quadrupole couplings", "method": {"name": "r²SCAN+rVV10", "program": "dft", "known_error": "In our tests on 74 crystals, 83 quadrupole couplings of various elements lay typically 10% from the measured ones, and within 25% four times in five, though small ones can be far off."}, "notes": ["The gradients are for atoms at rest. Vzz is the tensor's principal value of largest size. A coupling is the size of eQVzz/h, for the isotope's tabulated quadrupole moment Q (Stone, IAEA, INDC(NDS)-0833, 2021). A site's number counts its element's sites in the structure's order.", "The remaining notes are on the crystal's structure and ground state.", "The gap in r²SCAN+rVV10 is typically 20 to 30% too narrow, by our tests."], "caution": "Some of these results are doubtful; see the notes after them.", "values": {"sites": {"Rb": {"Vzz_1e21_V_per_m2": -1.77, "asymmetry": 0.94, "isotope": "87Rb", "quadrupole_coupling_size_MHz": 5.72, "highest_NQR_line_MHz": 3.26}, "Mg": {"Vzz_1e21_V_per_m2": 0.82, "asymmetry": 0.86, "isotope": "25Mg", "quadrupole_coupling_size_MHz": 3.94, "highest_NQR_line_MHz": 1.07}, "Sc": {"Vzz_1e21_V_per_m2": 1.35, "asymmetry": 0.65, "Vzz_axis": "towards a neighbouring Se", "isotope": "45Sc", "quadrupole_coupling_size_MHz": 7.16, "highest_NQR_line_MHz": 1.47}, "Se1": {"Vzz_1e21_V_per_m2": -3.93, "asymmetry": 0.14}, "Se2": {"Vzz_1e21_V_per_m2": 1.83, "asymmetry": 0.57}, "Se3": {"Vzz_1e21_V_per_m2": 3.72, "asymmetry": 0.91}}}, "structure": {"cell": {"a": 8.92, "b": 4.077, "c": 9.958, "beta": 110.03}, "sites": [["Rb", "2e", 0.2228, 0.25, 0.2454], ["Mg", "2e", 0.0877, 0.25, 0.6162], ["Sc", "2e", 0.6673, 0.25, 0.1246], ["Se", "2e", 0.1239, 0.25, 0.8752], ["Se", "2e", 0.5232, 0.25, 0.8475], ["Se", "2e", 0.7856, 0.25, 0.4515]], "relaxed_in": "r²SCAN+rVV10", "starting_structure": "a calculated one from the Alexandria database"}, "ground_state": {"method": "r²SCAN+rVV10", "program": "dft", "energy_above_hull_meV_per_atom": 47, "magnetic_order": "none"}, "notes_on_the_results": {"notes": ["Where the asymmetry is near 1, Vzz's sign and axis say little."]}, "run_times": {"this_property": ["r²SCAN+rVV10 single point with electric field gradients (12 atoms, 120 k-points): 20 s on 16 vCPUs (Intel Xeon)."]}}